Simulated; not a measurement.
{"formula": "CaNbVIr2", "space_group": "I-4m2", "property": "orbital make-up of the electronic states", "method": {"name": "r²SCAN, with Löwdin's projections of the states", "program": "our DFT code", "known_error": "In our tests on 61 crystals, our DFT code and VASP agreed within 0.05 eV on a centre and 1 point on a share nine times in ten, but another choice of orbitals often changes a share by 10 to 60% of itself, and typically moves a centre by 0.1 eV, or by 0.3 for an early metal's d and 0.7 for a metal's p."}, "notes": ["Our DFT code projects the states on free atoms' orbitals, made orthogonal by Löwdin's method, and our own script averages over energy, so counts and shares are approximate.", "A shell's centre is the mean energy of the middle 80% of its filled states, over all its element's atoms, and its marks are the means around their 10% and 90% points. Its count includes its share of the bonds, so a formally empty shell has one too.", "Energies are from the Fermi level, and states are counted down to −12 eV, or −17 for Nb 4d and V 3d. A shell may have gaps between its marks, so its centre is a mean and needn't be a level. Weight in a distant band can pull a mark far out, and the centre too.", "Densities of states are of both spins, and are converged to about 5%, except beside narrow peaks and in dips. Those at the Fermi level are averaged over about 0.1 eV, so beside a steep edge they take in its tail.", "The rest of the states lies in shells that aren't named, such as most elements' outer s, or in no orbital, as between the atoms. Most metals' empty p shells aren't projected on, so their neighbours' counts and shares take in part of that weight.", "The empty d shell of Ca is projected on for the shares, and not for the counts.", "The d shell of Ca is wide enough to take in part of the neighbours' states, so its weight at the Fermi level can be too high.", "These states are calculated without spin–orbit coupling, which would split Ir 5d."], "caution": "The crystal's structure or ground state is in some doubt; see the notes after the results.", "values": {"filled_shells": {"Nb 4d": {"electrons_per_atom": 4.4, "centre_eV": -3.0, "lower_mark_eV": -4.8, "upper_mark_eV": -0.6}, "V 3d": {"electrons_per_atom": 3.9, "centre_eV": -2.2, "lower_mark_eV": -4.3, "upper_mark_eV": -0.4}, "Ir 5d": {"electrons_per_atom": 8.0, "centre_eV": -3.66, "lower_mark_eV": -4.8, "upper_mark_eV": -2.1}}, "states_at_the_fermi_level_per_eV_per_atom": 0.62, "mean_states_per_eV_per_atom_in_ranges_from_the_fermi_level": {"−1.5 to 0 eV": 0.64, "−0.3 to 0 eV": 0.44, "0 to 0.3 eV": 0.7, "0 to 1.5 eV": 1.14}, "shares_at_the_fermi_level_percent": {"V 3d": 36, "Nb 4d": 21, "Ir 5d": 13, "Ca 3d": 10, "the rest": 20}, "states_at_the_fermi_level_per_eV_per_atom_of_its_element": {"Ca 3d": 0.32, "Nb 4d": 0.64, "V 3d": 1.12, "Ir 5d": 0.2}}, "structure": {"cell": {"a": 4.341, "c": 10.304}, "sites": [["Ca", "2a", 0, 0, 0], ["Nb", "2c", 0, 0.5, 0.25], ["V", "2d", 0, 0.5, 0.75], ["Ir", "4e", 0, 0, 0.3743]], "relaxed_in": "r²SCAN", "starting_structure": "a calculated one from the Alexandria database"}, "ground_state": {"method": "r²SCAN", "program": "our DFT code", "energy_above_hull_meV_per_atom": 67, "magnetic_order": "ferromagnetic", "kind_of_order_is_decided_in_this_method": false}, "notes_on_the_results": {"notes": ["Within 1.5 eV of the Fermi level the density of states, per eV and atom and averaged over about 0.1 eV, is highest (1.69) at +1.15 eV. Within 1.5 eV of the Fermi level it is lowest (0.41) at −0.20 eV.", "The remaining notes are on the crystal's structure and ground state.", "The magnetic order is undecided, since the lowest states are too close to rank with confidence. DFT often gives a metal weak moments that the real one lacks, so this one's may not be real."]}, "run_times": {"this_property": ["Our DFT code, r²SCAN single point with density of states, 4 runs (5 atoms, 16×16×16 k-mesh for the density of states, spin-polarised): from 49 s (9×9×9 k-mesh) to 1.7 min (13×13×13 k-mesh) on 16 vCPUs, summing to 5.0 min.", "Of these, the runs added for the analysis of the shells (methods run: r²SCAN) used 41 vCPU-minutes.", "Of these, the runs added for the analysis of the Fermi level (methods run: r²SCAN) used 40 vCPU-minutes.", "A calculation may also rest on runs that weren't added for it."]}}